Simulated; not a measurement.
{"formula": "SrTe2O6", "space_group": "P312", "property": "dielectric response", "method": {"name": "r²SCAN perturbation theory, at 0 K", "program": "dft", "known_error": "In our tests against measurements, in r²SCAN, electronic permittivities of main-group and closed-shell compounds were typically 4% too high (65 crystals)."}, "notes": ["The indices and the reflectance, at normal incidence, hold well below the gap and above the vibrations, and the polarisability is by Clausius and Mossotti's relation. A single permittivity is a mean over directions, and the single index and the reflectance follow from the mean electronic permittivity. The principal indices are listed lowest first, and the birefringence is their spread.", "Tensors have x along a and y in the plane of a and b, and a Born tensor is that of the atom at its site's listed position, with a row for each direction of the field. An element's sites are numbered in the structure's order.", "The listed frequencies are harmonic, at Γ and transverse, with each degenerate set given once, and a negative one is imaginary. Stability away from Γ wasn't calculated.", "The values leave out spin–orbit coupling.", "The remaining notes are on the crystal's structure and ground state.", "The gap in r²SCAN is typically 20 to 30% too narrow, by our tests."], "caution": "Some of these results are doubtful; see the notes after them.", "structure": {"cell": {"a": 5.53, "c": 5.237}, "sites": [["Sr", "1a", 0, 0, 0], ["Te", "1d", "1/3", "2/3", 0.5], ["Te", "1f", "2/3", "1/3", 0.5], ["O", "6l", 0.0334, 0.3884, 0.7085]], "relaxed_in": "r²SCAN", "starting_structure": "a calculated one from the Open Quantum Materials Database"}, "values": {"static_permittivity": null, "electronic_permittivity": 4.09, "ionic_permittivity": null, "refractive_index": 2.02, "principal_refractive_indices": [1.741, 2.148, 2.148], "birefringence": 0.407, "reflectance_below_the_gap": 0.114, "electronic_polarisability_Å3_per_formula_unit": 16.8, "static_permittivity_tensor": null, "electronic_permittivity_tensor": [[4.61, 0, 0], [0, 4.61, 0], [0, 0, 3.03]], "born_charges_e": [{"site": "Sr", "mean": 2.75, "tensor": [[2.54, 0, 0], [0, 2.54, 0], [0, 0, 3.17]]}, {"site": "Te1", "mean": 4.86, "tensor": [[6.06, 0, 0], [0, 6.06, 0], [0, 0, 2.45]]}, {"site": "Te2", "mean": 5.48, "tensor": [[6.94, 0, 0], [0, 6.94, 0], [0, 0, 2.54]]}, {"site": "O", "mean": -2.18, "tensor": [[-3.38, -1.03, -0.37], [-0.49, -1.8, 0.38], [-0.58, 0.37, -1.36]]}], "infrared_active_frequencies_cm-1": [-165, 75, 121, 130, 141, 189, 296, 315, 423, 424, 542, 555, 616], "permittivity_that_each_adds": null, "other_optical_frequencies_cm-1": [303, 527, 663], "highest_polar_longitudinal_frequency_cm-1": 691}, "ground_state": {"method": "r²SCAN", "program": "dft", "energy_above_hull_meV_per_atom": 119, "magnetic_order": "none"}, "notes_on_the_results": {"notes": ["The static permittivity is too unsure to count as a result. A vibration at Γ is imaginary, at 165i cm⁻¹, so in r²SCAN the crystal would distort, unless zero-point motion or heat holds it. The ions' response holds only at a minimum. Moving the atoms along the vibration at 165i cm⁻¹ would lower the space group to P3. From the electrons and the real vibrations alone, the static permittivity would be 156 in the plane of a and b and 8.01 along c, with a mean of 107. That leaves out a polar vibration that came out imaginary or at zero, so a real crystal's value may be far higher for a field along that vibration's dipole.", "The lowest optical vibration's kinetic energy is 98% O, and the highest one's 100% O.", "The remaining notes are on the crystal's structure and ground state.", "Another structure of this formula, one built by analogy with a form of BaTe₂O₆, in space group Cmcm, lies 58 meV per atom below the crystal."]}, "run_times": {"this_property": ["r²SCAN DFPT Γ-point phonons, permittivity and Born charges with their ground state (9 atoms, 80 k-points, further k-points of its own for the field's response): 29 s on 16 vCPUs (Intel Xeon)."]}}